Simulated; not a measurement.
{"property": "adsorption energy", "adsorbate": "SiMe(NMe2)3", "adsorbate_name": "tris(dimethylamino)(methyl)silane", "adsorbate_formula": "C7H21N3Si", "surface": "bare Cu(111)", "series": ["Adsorption of SiMe(NMe2)3 on the metals, nitrides and oxides that meet in selective deposition, changing the surface"], "definition": "The energy of the slab with one adsorbate, less those of the relaxed clean slab and the free adsorbate, so that a negative one means binding. It has no zero-point, thermal or spin–orbit term.", "method": "Plane-wave PAW DFT, with a dipole correction and Gaussian smearing of 0.2 eV, extrapolated to none. r²SCAN+rVV10 relaxed the slabs at a cutoff of 570 eV with a shifted 2×2 mesh, and their energies are single points with a shifted 4×4 mesh. rev-vdW-DF2 and vdW-DF2 each relaxed the lowest structure and its references again, with no search of its own (so a looser form may be lower in it) and with the slab scaled to its own lattice, at 510 eV (570 for vdW-DF2). The free adsorbate is in a box, at Γ with 0.01 eV of smearing, relaxed from a conformer that the learned potential OrbMol chose. The DFT code's cutoffs are the middle of a smooth edge, and its single points have its search for lower electronic states. The slab's runs have no spin.", "slab": "The slab was cut from the bulk crystal, with 4 atomic layers. The lowest 2 are held at the bulk's places. Its cell has 64 Cu, and one adsorbate on one side, which is 1.14 per nm².", "search": "The learned potential PET-MAD with D3 and another learned potential proposed poses from 240 starts and 48 further moves. DFT took a few steps in 10 trials, and went on to relax 4. The search was for the whole molecule, and didn't look for its reactions, whose products may lie much lower. Starts were put in contact, so a barrier may lie between the gas and a structure here.", "known_errors": "Against 16 measured energies of NH₃ and small organic molecules on Cu, Ag, Au and Pt, r²SCAN+rVV10 failed our check. It missed them by 0.22 eV on average (31% of their mean), always binding too strongly, and changes between like cases by 0.22 eV (42%). The other methods' errors in the energies were 11% in rev-vdW-DF2, 34% in vdW-DF2 and 55% in RPBE (4 cases). None of those adsorbates had Si. Against the RPA on its own structures, on Cu, Ru, Mo and TiN, r²SCAN+rVV10 bound molecules more strongly by 0.42 eV on average (44%, in 38 cases), and atoms and radicals by 0.45 eV (12%, in 17). rev-vdW-DF2 did so by 21% and 13%. In 70 random cases, two searches that were at least as thorough as this one differed by over 0.05 eV in five (by up to 1.2 eV, or about 50%), and in a sixth only one of them found a minimum with the molecule whole. So a lower structure is missed in a few per cent or more. In 25 cases, 1.3 to 2 times the area moved the energy by 0.02 eV on average (1%), and 0.19 at most. On ten metallic faces two more held layers moved CO's and O's energies by 0.06 eV on average (2%), and by 0.13 at most.", "adsorption_energy_eV": {"r²SCAN+rVV10": -1.0, "rev-vdW-DF2": -0.66, "vdW-DF2": -0.58}, "agreement": "The 3 functionals agree on the sign. They span 0.42 eV, or 42% of r²SCAN+rVV10's value.", "log10_of_the_desorption_rate_per_s": {"about": "Only an estimate, which takes the binding energy for the barrier. Its prefactor of 1e16 per second is assumed, and could be off by two or three powers of ten. Each 0.1 eV of error in the energy is about another, and r²SCAN+rVV10 mostly binds too strongly, so the true rate is probably higher, and may lie outside the range. A reaction may come first.", "150 °C": {"r²SCAN+rVV10": 4, "range_over_the_functionals": [4, 9]}, "300 °C": {"r²SCAN+rVV10": 7, "range_over_the_functionals": [7, 11]}}, "in_r²SCAN+rVV10": {"geometry": {"about": "A bond here is a distance within 0.4 Å of the sum of two covalent radii, or 0.3 Å with H.", "binding": "2 of its N are each bonded to 1 Cu of the surface.", "bonds_to_the_surface": {"adsorbate N (which had bonds to 2 C and 1 Si) to surface Cu": {"ang": [2.33, 2.34], "bond_index_ICOBI": [0.13, 0.12]}}, "height_of_its_lowest_N_over_the_outermost_Cu_ang": 2.52, "its_most_changed_bonds_free_and_adsorbed_ang": {"Si–N": [[1.722, 1.784], [1.722, 1.782], [1.722, 1.731]], "C–N": [[1.447, 1.481], [1.447, 1.481], [1.445, 1.476], [1.445, 1.476]], "C–H": [[1.102, 1.086], [1.09, 1.102], [1.102, 1.09], [1.101, 1.091]]}, "largest_move_in_the_slab_but_for_H_ang": {"Cu": 0.21}, "shortest_distance_to_its_periodic_images_ang": 3.03}, "parts_of_the_energy_eV": {"straining_the_slab": 0.2, "straining_the_adsorbate": 0.74, "between_its_periodic_images_without_the_slab": -0.03, "joining_the_two_in_those_shapes": -1.91}, "rVV10's_term_within_the_whole_eV": -0.88, "bader_charges_e": {"net_on_the_adsorbate's_atoms": 0.01, "at_its_closest_bonds_before_and_after": {"adsorbate N (which had bonds to 2 C and 1 Si)": [-1.53, -1.44], "surface Cu": [-0.03, 0.12]}}, "dipole_of_the_free_adsorbate_debye": 0.25, "work_function_clean_and_covered_eV": [4.93, 2.87], "d_band_centre_of_the_clean_site_from_the_fermi_level_eV": {"Cu": -2.61}, "other_relaxed_structures": [{"binding": "Its H is near enough to the surface's Cu for a long or partial bond.", "closest_bonds": ["adsorbate H (which had bonds to 1 C) to surface Cu, 2.10 Å"], "energy_from_the_same_zero_eV": -0.96}, {"binding": "Its N is near enough to the surface's Cu for a long or partial bond.", "closest_bonds": ["adsorbate N (which had bonds to 2 C and 1 Si) to surface Cu, 2.71 Å"], "energy_from_the_same_zero_eV": -0.94}], "structure": {"about": "In Å, from the slab's nearest atom, with z along the outward normal.", "cell_ang": [[10.07, 0.0, 0.0], [-5.035, 8.721, 0.0], [0.0, 0.0, 27.0]], "adsorbate": ["Si -0.01 1.63 3.37", "C -0.06 -0.22 3.27", "H -0.11 -0.56 2.22", "H -0.94 -0.62 3.77", "H 0.82 -0.68 3.71", "C -2.64 1.49 2.95", "N -1.46 2.30 2.57", "C -1.78 3.70 2.92", "H -3.53 1.94 2.49", "H -2.55 0.47 2.57", "H -2.78 1.47 4.04", "H -2.65 4.02 2.33", "H -0.97 4.37 2.67", "H -2.04 3.80 3.98", "C 0.03 3.38 5.61", "N 0.01 2.04 5.05", "C 0.02 1.06 6.12", "H -0.85 3.55 6.25", "H 0.92 3.53 6.24", "H 0.03 4.15 4.84", "H 0.01 0.04 5.73", "H 0.91 1.17 6.75", "H -0.86 1.17 6.77", "C 2.60 1.37 2.93", "N 1.46 2.24 2.56", "C 1.85 3.61 2.93", "H 2.73 1.33 4.02", "H 3.51 1.77 2.48", "H 2.46 0.36 2.54", "H 2.11 3.69 3.99", "H 2.74 3.90 2.34", "H 1.07 4.33 2.68"], "nearest_atoms_of_the_slab": ["Cu 0.00 0.00 0.00", "Cu 1.27 2.19 0.24", "Cu -1.27 2.19 0.24", "Cu -2.53 4.40 -0.01", "Cu 2.53 4.39 0.00", "Cu -3.80 2.19 -0.01", "Cu 3.80 2.19 -0.01", "Cu 2.53 -0.01 0.00", "Cu -2.53 0.00 0.00", "Cu 0.00 4.41 0.00", "Cu -1.26 -2.17 0.02", "Cu 1.26 -2.17 0.02", "Cu 5.04 4.38 0.02", "Cu 5.04 0.01 0.02", "Cu -1.26 6.56 0.03", "Cu 1.26 6.56 0.03"]}}, "as_the_other_functionals_relaxed_it": {"rev-vdW-DF2": {"lattice_longer_by_percent": 1.3, "binding": "1 of its N is bonded to 1 Cu of the surface.", "bond_from_its_N_to_Cu_ang": 2.41}, "vdW-DF2": {"lattice_longer_by_percent": 5.4, "binding": "No atom of it is within bonding distance of the surface, and it has no ordinary hydrogen bond.", "distance_from_its_H_to_Cu_ang": 2.61}}, "orbital_levels_from_the_vacuum_eV": {"about": "An empty level within 1.2 eV of the vacuum is left out.", "r²SCAN+rVV10": {"free_adsorbate": {"highest_filled": -4.88}}}, "runs_below": "They are those on the slab with its adsorbate, and any that ran out of memory. The references' had like inputs, and are left out with their warnings. The first steps were stopped after six on purpose, which the DFT code can call a failure.", "run_times": ["relaxations with a learned potential, and not DFT (96 atoms): 46 s on one shared H100.", "search for poses with the learned potential PET-MAD-S 1.6.0 and D3 (96 atoms): 1,984 s on 16 vCPUs (AMD EPYC).", "r²SCAN+rVV10 first steps from several poses in the DFT code, 3 runs (96 atoms): 343 to 879 s each on 8 vCPUs (AMD EPYC).", "r²SCAN+rVV10 relaxation, 4 runs (96 atoms): 67 to 530 s each on 8 vCPUs (AMD EPYC).", "r²SCAN+rVV10 single point, 4 runs (96 atoms): 331 to 675 s each on 16 vCPUs (AMD EPYC).", "rev-vdW-DF2 relaxation (96 atoms): 353 s on 8 vCPUs (AMD EPYC).", "rev-vdW-DF2 single point (96 atoms): 141 s on 16 vCPUs (AMD EPYC).", "vdW-DF2 relaxation (96 atoms): 1,448 s on 8 vCPUs (Intel Xeon).", "vdW-DF2 single point (96 atoms): 148 s on 16 vCPUs (AMD EPYC)."]}